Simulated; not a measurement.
{"material": "amorphous Si₂₉In₁₇Te₅₄", "family": "selector and phase-change alloys", "design": {"base": "Te", "second": "Si", "second_percent": 29, "third": "In", "third_percent": 17, "fourth": null, "fourth_percent": 0}, "nominal_atomic_percent": {"In": 17.0, "Si": 29.0, "Te": 54.0}, "method": "One cell of this glass, which learned potentials quenched from the melt and DFT then relaxed. One cell's values scatter about the glass's. The melts were cooled under a load, which was chosen to bring six trial glasses near their measured densities. So fast a quench leaves more disorder than a real glass has, and the composition may really crystallise or unmix. VASP then calculated the cells in r²SCAN+rVV10 at one k-point, without spin. A cell counts as relaxed if no force is over 0.15 eV/Å. A learned potential proposes how the ions follow a strain or a field, and directions in which it slides are pinned. That can leave one cell's modulus a fifth too high. The moduli are Voigt's averages, an upper bound. Neighbours are counted within 0.4 Å of the sum of their covalent radii but not across four-membered rings, and their means are over the atoms. The mean bond length averages each kind of bond's median. The formation energy is from the elements' crystals and molecules, whose runs had their own cutoff and k-meshes, with no correction. The electrons' responses are plain r²SCAN's. The spectrum is of independent electrons on a finer mesh, with the empty bands raised by HSE06's shift. Tauc's line is fitted where α is 100,000 to 400,000 per cm. The index is at 1550 nm, from that spectrum alone. The index leaves out the defects' absorption, below the Tauc gap or under 0.25 eV in r²SCAN. A nearly gapless cell's index can be a fifth from the others'.", "check_against_measurements": {"summary": "Against measurements on chalcogenide films and glasses, this method's mean error, and its root-mean-square error in a change, were: density 3% low and 4% (32 cases, and 1 with no value); Young's modulus 14% low and 20% (32 cases); index 7% high and 11% (18 cases); dielectric constant κ 4% high and 24% (8 cases, and 2 with no value); Tauc gap 22% low and 29% (27 cases). Over amorphous materials of all sorts, they were 1% high and 2% for 50 bond lengths, and 1% high and 13% for 53 coordination numbers. Between like materials the Tauc gap did no better than predicting no change. There were too few cases to judge dielectric constant κ. No formation energy or thermal conductivity was compared.", "properties": {"density": {"bar": "met", "least_change_taken_as_resolved": "10%"}, "Young's modulus": {"bar": "missed, with an error in a change of 20%, against a bar of 13% and 44% for predicting no change", "least_change_taken_as_resolved": "22%"}, "refractive index": {"bar": "missed, with an error in a change of 11%, against a bar of 3.5% and 22% for predicting no change", "least_change_taken_as_resolved": "13%"}, "mean bond length": {"bar": "missed, with an error in a change of 2.7% among films, against a bar of 2% and 22% for predicting no change", "least_change_taken_as_resolved": "4%"}, "mean coordination number": {"bar": "missed, with an error in a change of 13% (15% among films), against a bar of 10% and 69% for predicting no change", "least_change_taken_as_resolved": "17%"}}, "failed": {"Tauc gap, between like materials": "an error in a change of 29%, against a bar of 9% and 24% for predicting no change"}}, "atoms_in_the_cell": {"In": 18, "Si": 30, "Te": 56}, "density_g_per_cm3": 4.8, "youngs_modulus_gpa": 22.223, "mean_coordination": 2.923, "mean_bond_length_angstrom": 2.644, "formation_energy_ev_per_atom": -0.078, "static_dielectric_constant": 16.28, "refractive_index": 3.417, "tauc_gap_ev": 0.795, "bulk_modulus_gpa": 19.03, "shear_modulus_gpa": 8.512, "electronic_dielectric_constant": 10.314, "hse06_gap_between_levels_at_gamma_ev": 0.836, "failures": [], "structure_from_the_learned_potential": {"cubic_cell_side_angstrom": 15.06, "positions_angstrom": {"In": [[3.888, 14.841, 0.306], [1.597, 6.847, 4.0], [8.88, 5.806, 13.041], [5.231, 14.308, 9.458], [4.917, 7.192, 12.262], [7.679, 1.242, 9.082], [12.125, 7.526, 14.499], [2.8, 1.635, 13.651], [12.031, 9.124, 9.696], [14.065, 10.92, 11.113], [14.949, 7.813, 15.047], [2.973, 9.59, 1.834], [13.864, 2.957, 8.199], [5.617, 2.054, 3.522], [11.709, 4.59, 7.117], [9.733, 4.709, 2.536], [4.001, 5.614, 8.908], [4.985, 2.951, 12.294]], "Si": [[12.492, 13.676, 9.107], [5.444, 12.793, 5.644], [11.527, 0.609, 11.366], [7.336, 13.462, 2.538], [7.492, 5.897, 5.375], [12.616, 0.674, 1.177], [14.326, 9.684, 5.183], [2.022, 1.445, 11.14], [5.874, 10.498, 12.476], [0.702, 1.651, 2.571], [9.641, 9.48, 12.689], [5.473, 6.038, 4.215], [8.296, 3.869, 6.233], [12.465, 12.381, 3.133], [7.76, 12.902, 6.083], [1.228, 14.318, 10.747], [13.463, 10.257, 3.07], [9.994, 2.503, 14.499], [3.405, 0.822, 4.189], [10.237, 11.413, 3.114], [11.953, 3.757, 14.45], [6.44, 9.267, 5.719], [0.218, 6.94, 8.086], [13.521, 2.049, 14.539], [1.291, 7.564, 11.092], [13.834, 7.635, 6.276], [14.86, 14.02, 8.873], [13.637, 1.054, 12.429], [4.536, 12.469, 12.608], [13.798, 11.642, 6.386]], "Te": [[13.386, 1.735, 3.317], [0.713, 11.882, 7.904], [6.561, 0.467, 1.23], [11.952, 10.215, 13.368], [13.305, 13.354, 0.902], [9.209, 4.169, 8.547], [5.898, 14.562, 12.492], [6.397, 2.246, 6.303], [9.133, 8.025, 14.742], [5.428, 8.903, 14.407], [0.329, 0.793, 7.233], [10.115, 0.745, 1.194], [11.458, 0.968, 8.832], [1.858, 2.855, 4.41], [5.317, 9.238, 10.379], [8.815, 14.434, 4.374], [10.291, 3.073, 4.867], [15.041, 10.412, 1.155], [9.484, 8.023, 10.672], [14.057, 6.743, 10.328], [3.214, 12.227, 14.697], [9.373, 1.695, 12.175], [13.552, 13.728, 4.954], [11.576, 11.781, 7.665], [2.115, 6.548, 1.242], [5.601, 8.466, 3.446], [14.053, 5.881, 4.515], [8.723, 11.886, 1.142], [8.306, 13.235, 8.442], [11.317, 9.153, 2.443], [14.87, 2.846, 11.061], [9.147, 7.021, 3.897], [2.545, 5.65, 12.143], [6.74, 5.165, 11.359], [11.361, 13.162, 11.321], [1.763, 9.532, 5.017], [11.624, 5.26, 12.445], [7.087, 7.432, 7.341], [3.551, 5.71, 5.738], [8.187, 11.544, 12.492], [8.119, 3.967, 0.215], [2.894, 12.359, 10.593], [12.288, 5.112, 1.462], [1.137, 4.649, 7.86], [3.838, 2.24, 9.625], [5.271, 4.535, 2.231], [3.719, 14.54, 6.373], [11.475, 7.506, 7.122], [1.138, 9.344, 12.816], [8.709, 10.591, 5.345], [15.021, 14.028, 12.925], [1.954, 14.475, 2.583], [2.171, 8.406, 8.851], [0.709, 2.979, 0.313], [5.19, 12.279, 3.196], [4.84, 10.756, 6.985]]}}, "structure_relaxed_by_dft": {"cubic_cell_side_angstrom": 15.152, "positions_angstrom": {"In": [[4.015, 14.998, 0.259], [1.629, 6.825, 4.064], [9.136, 5.833, 12.966], [5.181, 14.551, 9.48], [4.932, 7.222, 12.381], [7.803, 0.996, 9.073], [12.156, 7.916, 15.129], [2.873, 1.633, 13.659], [11.773, 9.501, 9.776], [14.2, 10.95, 11.24], [15.071, 7.797, 0.034], [3.06, 9.61, 1.833], [13.876, 3.013, 8.152], [5.759, 1.962, 3.595], [11.735, 4.657, 7.163], [9.735, 4.643, 2.578], [4.004, 5.78, 9.023], [4.801, 3.202, 12.268]], "Si": [[12.584, 13.774, 9.042], [5.432, 12.825, 5.706], [11.538, 0.599, 11.396], [7.402, 13.469, 2.569], [7.512, 5.883, 5.521], [12.826, 0.655, 1.103], [14.428, 9.793, 5.148], [1.967, 1.443, 11.141], [5.864, 10.579, 12.495], [0.725, 1.644, 2.497], [9.625, 9.442, 12.856], [5.466, 5.963, 4.412], [8.337, 3.84, 6.355], [12.655, 12.57, 2.965], [7.753, 12.786, 6.168], [1.218, 14.419, 10.711], [13.566, 10.403, 3.046], [10.133, 2.432, 14.575], [3.5, 0.723, 4.153], [10.416, 11.737, 3.289], [12.055, 3.767, 14.521], [6.342, 9.272, 5.988], [0.136, 7.189, 8.163], [13.632, 2.061, 14.564], [1.292, 7.747, 11.225], [13.876, 7.811, 6.31], [14.965, 14.131, 8.828], [13.67, 1.055, 12.451], [4.555, 12.593, 12.644], [13.958, 11.803, 6.27]], "Te": [[13.503, 1.802, 3.241], [0.73, 12.002, 7.852], [6.726, 0.445, 1.282], [11.934, 10.313, 13.441], [13.81, 13.528, 0.864], [9.297, 4.151, 8.661], [5.922, 14.687, 12.529], [6.473, 2.15, 6.411], [9.142, 7.933, 14.886], [5.483, 9.014, 14.456], [0.328, 0.855, 7.237], [10.33, 0.475, 0.976], [11.517, 0.965, 8.849], [1.974, 2.804, 4.311], [5.289, 9.233, 10.44], [8.872, 14.326, 4.472], [10.318, 3.033, 4.95], [0.075, 10.445, 1.2], [9.373, 7.962, 10.838], [14.06, 7.238, 10.418], [3.353, 12.345, 14.806], [9.422, 1.692, 12.247], [13.863, 13.848, 4.809], [11.684, 12.017, 7.426], [2.188, 6.516, 1.305], [5.475, 8.406, 3.71], [14.109, 6.005, 4.588], [8.878, 11.95, 1.231], [8.343, 13.143, 8.525], [11.404, 9.232, 2.584], [14.899, 2.835, 11.071], [9.138, 6.964, 3.957], [2.509, 5.723, 12.2], [6.729, 5.159, 11.472], [11.438, 13.23, 11.252], [1.775, 9.533, 5.006], [11.858, 5.149, 12.461], [7.037, 7.362, 7.534], [3.496, 5.59, 5.885], [8.215, 11.539, 12.59], [8.255, 3.911, 0.157], [2.921, 12.478, 10.6], [12.296, 5.143, 1.455], [0.986, 4.836, 8.031], [3.745, 2.37, 9.646], [5.493, 4.506, 2.366], [3.76, 14.636, 6.406], [11.539, 7.56, 7.21], [1.246, 9.425, 13.063], [8.493, 10.474, 5.33], [15.045, 14.093, 12.841], [1.975, 14.557, 2.509], [2.195, 8.532, 8.955], [0.745, 2.963, 0.229], [5.169, 12.404, 3.233], [4.693, 10.855, 7.106]]}}, "run_times": ["melt and quench on a learned NEP in LAMMPS, and an anneal on PET-MAD-S 1.6, 6 runs (96 to 104 atoms): 919 to 1,033 s each on 4 vCPUs (AMD EPYC).", "r²SCAN+rVV10 relaxation in VASP, 6 runs (96 to 104 atoms): 443 to 1,736 s each on 16 vCPUs (AMD EPYC, Intel Xeon).", "r²SCAN response to a field in VASP, 3 runs (96 to 104 atoms): 1,094 to 3,763 s each on 16 vCPUs (AMD EPYC, Intel Xeon).", "r²SCAN+rVV10 force constants in VASP, 3 runs (96 to 104 atoms): 617 to 781 s each on 16 vCPUs (AMD EPYC, Intel Xeon).", "r²SCAN+rVV10 elastic constants in VASP, 6 runs (96 to 104 atoms): 748 to 1,808 s each on 16 vCPUs (AMD EPYC).", "HSE06 levels in VASP, 4 runs (96 to 104 atoms): 144 to 205 s each on 16 vCPUs (AMD EPYC, Intel Xeon).", "r²SCAN optical spectrum in VASP, 4 runs (96 to 104 atoms): 528 to 795 s each on 16 vCPUs (AMD EPYC, Intel Xeon).", "r²SCAN response to a field in VASP, with no result: 58 s on 16 vCPUs (Intel Xeon)."]}